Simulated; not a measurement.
{"formula": "PbC4NH5S2", "space_group": "P-1", "property": "phonon spectrum", "method": {"name": "harmonic phonons by finite displacements in r²SCAN+rVV10", "program": "The DFT code for the forces and phonopy 4.13 for the interpolation, with our own scripts for the force constants and sums", "known_error": "In our tests of r²SCAN on insulators without moments, the highest optical frequency at Γ, without any longitudinal shift, was typically 1.3% from the measured one (91 crystals) and the entropy at 298 K 1.2% (62), with nine in ten within about 6 and 4%, but one soft polar mode was 30% too low."}, "notes": ["The force constants are from frozen waves at 8 distinct wavevectors, on a superlattice that is at least 13 Å across.", "The LO–TO splitting is from Born charges and ε∞ found by perturbation theory with r²SCAN.", "The optical frequencies at Γ are without the shift of the longitudinal modes.", "The sums over the modes are given whether or not the crystal survives to each temperature, and leave out anharmonicity and thermal expansion.", "An instability between the calculated wavevectors could be missed, as could a weak one to a uniform strain.", "The Debye temperature is that of a Debye spectrum with the same mean frequency, and can lie far from the usual one, which rests on the sound waves.", "The dispersion's lines are in the reciprocal axes of the conventional cell, and run from Γ up to the wave that doubles the primitive cell. A point with * is interpolated, which is least sure for the lowest branches, and can make a real mode imaginary. At ζ = 0 the longitudinal modes have their shift for that direction.", "Wavevectors q are in the reciprocal axes of the conventional cell.", "The vibrations are calculated without spin–orbit coupling, which can shift them with such heavy atoms.", "The remaining notes are on the crystal's structure and ground state.", "The gap in r²SCAN+rVV10 is typically 20 to 30% too narrow, by our tests.", "With spin–orbit coupling a gap in r²SCAN+rVV10 is usually too narrow, so it needn't be nearer the real one than the gap without."], "structure": {"cell": {"a": 6.915, "b": 7.061, "c": 7.811, "alpha": 85.82, "beta": 67.22, "gamma": 65.73}, "sites": [["N", "2i", 0.1385, 0.088, 0.2637], ["H", "2i", 0.0381, 0.0754, 0.2019], ["H", "2i", 0.1215, 0.762, 0.4783], ["H", "2i", 0.1539, 0.0914, 0.5254], ["H", "2i", 0.2969, 0.966, 0.2086], ["H", "2i", 0.4717, 0.1754, 0.4486], ["Pb", "2i", 0.196, 0.4488, 0.1598], ["C", "2i", 0.0331, 0.0912, 0.4669], ["C", "2i", 0.3994, 0.4055, 0.6557], ["C", "2i", 0.416, 0.5924, 0.6844], ["C", "2i", 0.4819, 0.32, 0.4722], ["S", "2i", 0.2827, 0.2668, 0.8328], ["S", "2i", 0.3189, 0.7238, 0.905]], "relaxed_in": "r²SCAN+rVV10", "starting_structure": "a measured one from the Crystallography Open Database"}, "values": {"has_imaginary_modes": false, "highest_frequency_cm-1": 3477, "optical_frequencies_at_gamma_cm-1": [38, 60, 80, 85, 90, 94, 119, 130, 137, 143, 154, 162, 164, 174, 179, 188, 208, 226, 247, 270, 276, 295, 328, 351, 362, 376, 450, 479, 506, 512, 516, 523, 612, 626, 687, 710, 766, 855, 892, 903, 913, 944, 964, 1050, 1056, 1066, 1090, 1098, 1123, 1124, 1263, 1279, 1296, 1297, 1325, 1368, 1383, 1389, 1439, 1463, 1477, 1486, 1540, 1616, 1619, 2994, 3007, 3035, 3058, 3144, 3146, 3386, 3388, 3473, 3474], "highest_longitudinal_frequency_at_gamma_cm-1": 3477, "frequencies_at_zone_boundary_cm-1": {"q = (0, 0, 1/2)": [19, 34, 35, 52, 56, 83, 85, 94, 95, 107, 124, 141, 147, 149, 151, 165, 170, 185, 193, 207, 223, 243, 269, 286, 292, 328, 352, 368, 379, 450, 478, 507, 511, 515, 523, 612, 629, 687, 710, 767, 855, 892, 903, 912, 949, 962, 1050, 1058, 1064, 1092, 1098, 1123, 1126, 1263, 1279, 1295, 1298, 1325, 1367, 1383, 1390, 1443, 1464, 1478, 1487, 1540, 1616, 1622, 2994, 3008, 3035, 3059, 3144, 3146, 3386, 3389, 3473, 3473], "q = (0, 1/2, 0)": [24, 32, 41, 44, 61, 78, 88, 95, 99, 110, 129, 132, 138, 146, 165, 176, 177, 186, 201, 207, 210, 259, 268, 270, 298, 328, 349, 363, 378, 451, 480, 512, 512, 517, 524, 612, 625, 684, 710, 767, 855, 893, 902, 912, 952, 964, 1050, 1057, 1066, 1090, 1098, 1122, 1126, 1263, 1281, 1296, 1297, 1325, 1368, 1382, 1389, 1439, 1461, 1478, 1486, 1541, 1615, 1620, 2994, 3007, 3035, 3059, 3145, 3146, 3387, 3388, 3474, 3475], "q = (1/2, 0, 1/2)": [24, 32, 45, 48, 58, 72, 78, 88, 107, 108, 126, 130, 147, 147, 160, 167, 181, 185, 204, 212, 213, 243, 274, 275, 295, 328, 349, 367, 378, 450, 479, 510, 511, 516, 523, 613, 627, 687, 710, 766, 858, 893, 902, 916, 944, 965, 1050, 1057, 1067, 1090, 1099, 1122, 1123, 1264, 1279, 1295, 1298, 1325, 1368, 1383, 1389, 1440, 1462, 1478, 1486, 1541, 1618, 1618, 2994, 3008, 3035, 3059, 3144, 3146, 3387, 3389, 3473, 3473], "q = (1/2, 0, 0)": [28, 29, 44, 45, 56, 69, 87, 91, 105, 109, 132, 134, 142, 144, 158, 174, 183, 188, 199, 208, 211, 246, 272, 274, 296, 330, 352, 366, 376, 450, 477, 511, 511, 515, 523, 612, 626, 687, 710, 767, 857, 893, 902, 912, 949, 962, 1050, 1058, 1067, 1092, 1098, 1122, 1123, 1264, 1280, 1294, 1298, 1325, 1367, 1383, 1390, 1439, 1463, 1478, 1486, 1541, 1617, 1619, 2994, 3007, 3035, 3059, 3144, 3146, 3387, 3389, 3473, 3474], "q = (0, 1/2, 1/2)": [31, 35, 44, 58, 62, 80, 89, 92, 101, 119, 120, 131, 135, 141, 163, 164, 183, 193, 197, 208, 212, 250, 266, 276, 293, 328, 352, 368, 380, 450, 477, 509, 512, 516, 524, 612, 627, 683, 710, 767, 856, 893, 902, 912, 948, 962, 1050, 1057, 1065, 1091, 1098, 1122, 1128, 1263, 1280, 1294, 1298, 1325, 1367, 1382, 1390, 1440, 1461, 1478, 1486, 1542, 1616, 1619, 2994, 3007, 3035, 3059, 3145, 3146, 3386, 3389, 3473, 3474], "q = (1/2, 1/2, 0)": [37, 37, 40, 52, 54, 76, 83, 92, 110, 121, 122, 129, 131, 157, 164, 176, 184, 184, 192, 210, 227, 239, 266, 272, 297, 331, 351, 365, 375, 451, 477, 507, 512, 518, 524, 612, 625, 684, 711, 766, 859, 893, 903, 911, 950, 962, 1050, 1057, 1068, 1092, 1098, 1122, 1126, 1263, 1282, 1295, 1297, 1325, 1367, 1383, 1390, 1439, 1462, 1478, 1485, 1543, 1617, 1617, 2994, 3007, 3035, 3058, 3145, 3146, 3386, 3389, 3473, 3474], "q = (1/2, 1/2, 1/2)": [38, 39, 48, 50, 54, 80, 84, 93, 101, 116, 123, 126, 140, 144, 166, 173, 184, 189, 199, 205, 225, 238, 266, 272, 296, 330, 351, 367, 377, 450, 480, 507, 512, 517, 524, 613, 626, 684, 711, 766, 859, 893, 903, 915, 943, 964, 1050, 1056, 1068, 1090, 1098, 1122, 1125, 1263, 1281, 1296, 1297, 1325, 1368, 1383, 1389, 1439, 1463, 1478, 1485, 1543, 1617, 1618, 2994, 3007, 3035, 3058, 3145, 3146, 3387, 3388, 3473, 3474]}, "dispersion_cm-1": {"(ζ, 0, 0)": {"ζ = 0": [0, 0, 0, 38, 60, 79, 87, 94, 100, 119, 130, 143, 153, 162, 164, 168, 174, 186, 189, 209, 231, 247, 272, 276, 295, 328, 351, 362, 376, 451, 479, 512, 514, 517, 523, 612, 626, 687, 710, 767, 855, 892, 903, 913, 945, 964, 1050, 1056, 1067, 1090, 1098, 1123, 1124, 1263, 1279, 1296, 1297, 1325, 1368, 1383, 1389, 1440, 1463, 1477, 1486, 1540, 1616, 1620, 2994, 3007, 3035, 3059, 3144, 3146, 3387, 3388, 3474, 3476], "ζ = 1/4*": [15, 29, 38, 39, 60, 76, 88, 90, 99, 115, 126, 136, 145, 153, 160, 172, 182, 190, 193, 207, 222, 247, 273, 275, 295, 329, 351, 364, 376, 450, 478, 511, 513, 516, 523, 612, 626, 687, 710, 767, 856, 892, 903, 912, 947, 963, 1050, 1057, 1067, 1091, 1098, 1122, 1124, 1264, 1279, 1295, 1298, 1325, 1367, 1383, 1389, 1440, 1463, 1478, 1486, 1540, 1616, 1620, 2994, 3007, 3035, 3059, 3144, 3146, 3387, 3389, 3473, 3475], "ζ = 1/2": [28, 29, 44, 45, 56, 69, 87, 91, 105, 109, 132, 134, 142, 144, 158, 174, 183, 188, 199, 208, 211, 246, 272, 274, 296, 330, 352, 366, 376, 450, 477, 511, 511, 515, 523, 612, 626, 687, 710, 767, 857, 893, 902, 912, 949, 962, 1050, 1058, 1067, 1092, 1098, 1122, 1123, 1264, 1280, 1294, 1298, 1325, 1367, 1383, 1390, 1439, 1463, 1478, 1486, 1541, 1617, 1619, 2994, 3007, 3035, 3059, 3144, 3146, 3387, 3389, 3473, 3474]}, "(0, ζ, 0)": {"ζ = 0": [0, 0, 0, 38, 60, 79, 86, 92, 97, 119, 133, 143, 146, 154, 162, 164, 174, 179, 189, 209, 227, 247, 271, 276, 296, 328, 352, 362, 376, 451, 479, 511, 512, 516, 523, 612, 626, 687, 710, 767, 855, 892, 903, 913, 952, 964, 1050, 1056, 1066, 1090, 1098, 1123, 1124, 1263, 1280, 1296, 1297, 1325, 1368, 1383, 1389, 1439, 1463, 1478, 1486, 1540, 1616, 1620, 2994, 3008, 3035, 3059, 3144, 3146, 3387, 3388, 3474, 3474], "ζ = 1/4*": [15, 23, 32, 40, 61, 78, 89, 92, 97, 116, 131, 137, 139, 150, 163, 173, 176, 184, 192, 209, 217, 255, 270, 273, 297, 328, 351, 363, 377, 451, 479, 511, 512, 516, 523, 612, 625, 686, 710, 767, 855, 892, 902, 912, 952, 965, 1050, 1056, 1066, 1090, 1098, 1123, 1125, 1263, 1281, 1296, 1297, 1325, 1368, 1383, 1389, 1439, 1462, 1478, 1486, 1540, 1616, 1620, 2994, 3008, 3035, 3059, 3144, 3146, 3387, 3388, 3474, 3475], "ζ = 1/2": [24, 32, 41, 44, 61, 78, 88, 95, 99, 110, 129, 132, 138, 146, 165, 176, 177, 186, 201, 207, 210, 259, 268, 270, 298, 328, 349, 363, 378, 451, 480, 512, 512, 517, 524, 612, 625, 684, 710, 767, 855, 893, 902, 912, 952, 964, 1050, 1057, 1066, 1090, 1098, 1122, 1126, 1263, 1281, 1296, 1297, 1325, 1368, 1382, 1389, 1439, 1461, 1478, 1486, 1541, 1615, 1620, 2994, 3007, 3035, 3059, 3145, 3146, 3387, 3388, 3474, 3475]}, "(0, 0, ζ)": {"ζ = 0": [0, 0, 0, 38, 60, 79, 85, 91, 94, 119, 132, 138, 143, 162, 163, 166, 174, 180, 189, 209, 227, 247, 271, 276, 298, 328, 351, 362, 376, 450, 479, 506, 512, 516, 523, 613, 629, 687, 710, 766, 855, 892, 903, 913, 947, 964, 1050, 1057, 1066, 1090, 1098, 1123, 1127, 1263, 1279, 1296, 1298, 1325, 1368, 1383, 1389, 1444, 1463, 1477, 1486, 1540, 1616, 1620, 2994, 3008, 3035, 3059, 3144, 3146, 3387, 3388, 3473, 3474], "ζ = 1/4*": [12, 20, 37, 47, 56, 78, 87, 90, 93, 114, 130, 142, 143, 155, 158, 165, 173, 182, 188, 208, 224, 245, 272, 278, 296, 328, 351, 365, 378, 450, 478, 507, 511, 515, 523, 612, 629, 687, 710, 767, 855, 892, 903, 912, 948, 963, 1050, 1058, 1065, 1091, 1098, 1123, 1127, 1263, 1279, 1295, 1298, 1325, 1367, 1383, 1389, 1443, 1463, 1477, 1486, 1540, 1616, 1621, 2994, 3008, 3035, 3059, 3144, 3146, 3386, 3389, 3473, 3473], "ζ = 1/2": [19, 34, 35, 52, 56, 83, 85, 94, 95, 107, 124, 141, 147, 149, 151, 165, 170, 185, 193, 207, 223, 243, 269, 286, 292, 328, 352, 368, 379, 450, 478, 507, 511, 515, 523, 612, 629, 687, 710, 767, 855, 892, 903, 912, 949, 962, 1050, 1058, 1064, 1092, 1098, 1123, 1126, 1263, 1279, 1295, 1298, 1325, 1367, 1383, 1390, 1443, 1464, 1478, 1487, 1540, 1616, 1622, 2994, 3008, 3035, 3059, 3144, 3146, 3386, 3389, 3473, 3473]}}, "density_of_states": {"bin_width_cm-1": 200, "percent_of_modes": [24, 13, 8, 6, 8, 9, 10, 6, 3, 0, 0, 0, 0, 0, 1, 6, 3, 3]}, "mean_frequency_cm-1": 998, "mean_frequency_by_element_cm-1": {"N": 591, "H": 1702, "Pb": 67, "C": 820, "S": 265}, "debye_temperature_of_the_mean_frequency_K": 1915, "widest_gap_cm-1": 1371, "branch_groups": [{"branches": 5, "range_cm-1": [0, 62], "kinetic_energy_percent": {"Pb": 78, "S": 13}}, {"branches": 17, "range_cm-1": [69, 259], "kinetic_energy_percent": {"S": 31, "C": 29, "N": 17, "Pb": 12, "H": 11}}, {"branches": 2, "range_cm-1": [265, 286], "kinetic_energy_percent": {"S": 92}}, {"branches": 1, "range_cm-1": [292, 299], "kinetic_energy_percent": {"S": 90}}, {"branches": 1, "range_cm-1": [327, 331], "kinetic_energy_percent": {"S": 83, "C": 16}}, {"branches": 1, "range_cm-1": [349, 353], "kinetic_energy_percent": {"N": 44, "C": 27, "H": 24}}, {"branches": 1, "range_cm-1": [362, 369], "kinetic_energy_percent": {"C": 89, "S": 11}}, {"branches": 1, "range_cm-1": [375, 380], "kinetic_energy_percent": {"S": 89}}, {"branches": 1, "range_cm-1": [449, 451], "kinetic_energy_percent": {"C": 74, "H": 24}}, {"branches": 1, "range_cm-1": [477, 480], "kinetic_energy_percent": {"N": 60, "H": 24, "C": 16}}, {"branches": 4, "range_cm-1": [506, 524], "kinetic_energy_percent": {"H": 48, "C": 30, "S": 18}}, {"branches": 1, "range_cm-1": [612, 613], "kinetic_energy_percent": {"C": 98}}, {"branches": 1, "range_cm-1": [625, 629], "kinetic_energy_percent": {"C": 55, "S": 41}}, {"branches": 1, "range_cm-1": [683, 687], "kinetic_energy_percent": {"C": 90}}, {"branches": 1, "range_cm-1": [710, 711], "kinetic_energy_percent": {"C": 87, "H": 13}}, {"branches": 1, "range_cm-1": [766, 767], "kinetic_energy_percent": {"H": 91}}, {"branches": 1, "range_cm-1": [855, 859], "kinetic_energy_percent": {"C": 86, "S": 13}}, {"branches": 1, "range_cm-1": [892, 893], "kinetic_energy_percent": {"H": 74, "C": 25}}, {"branches": 1, "range_cm-1": [902, 904], "kinetic_energy_percent": {"H": 72, "C": 27}}, {"branches": 1, "range_cm-1": [911, 916], "kinetic_energy_percent": {"H": 59, "N": 22, "C": 19}}, {"branches": 1, "range_cm-1": [943, 955], "kinetic_energy_percent": {"H": 66, "N": 29}}, {"branches": 1, "range_cm-1": [962, 965], "kinetic_energy_percent": {"H": 83, "C": 17}}, {"branches": 1, "range_cm-1": [1050, 1050], "kinetic_energy_percent": {"C": 67, "H": 20, "N": 12}}, {"branches": 2, "range_cm-1": [1056, 1068], "kinetic_energy_percent": {"C": 69, "H": 15, "N": 14}}, {"branches": 1, "range_cm-1": [1090, 1092], "kinetic_energy_percent": {"H": 96}}, {"branches": 1, "range_cm-1": [1098, 1099], "kinetic_energy_percent": {"C": 48, "H": 32, "N": 20}}, {"branches": 2, "range_cm-1": [1122, 1128], "kinetic_energy_percent": {"C": 71, "H": 26}}, {"branches": 1, "range_cm-1": [1263, 1264], "kinetic_energy_percent": {"H": 80, "C": 20}}, {"branches": 1, "range_cm-1": [1279, 1282], "kinetic_energy_percent": {"C": 97}}, {"branches": 2, "range_cm-1": [1294, 1299], "kinetic_energy_percent": {"C": 61, "H": 38}}, {"branches": 1, "range_cm-1": [1325, 1325], "kinetic_energy_percent": {"H": 81, "C": 16}}, {"branches": 1, "range_cm-1": [1367, 1368], "kinetic_energy_percent": {"H": 92}}, {"branches": 2, "range_cm-1": [1382, 1390], "kinetic_energy_percent": {"H": 79, "C": 17}}, {"branches": 1, "range_cm-1": [1439, 1444], "kinetic_energy_percent": {"C": 62, "H": 37}}, {"branches": 1, "range_cm-1": [1461, 1464], "kinetic_energy_percent": {"H": 93}}, {"branches": 1, "range_cm-1": [1477, 1478], "kinetic_energy_percent": {"H": 91}}, {"branches": 1, "range_cm-1": [1485, 1487], "kinetic_energy_percent": {"C": 97}}, {"branches": 1, "range_cm-1": [1540, 1543], "kinetic_energy_percent": {"C": 90}}, {"branches": 2, "range_cm-1": [1615, 1622], "kinetic_energy_percent": {"H": 92}}, {"branches": 1, "range_cm-1": [2993, 2994], "kinetic_energy_percent": {"H": 95}}, {"branches": 1, "range_cm-1": [3007, 3008], "kinetic_energy_percent": {"H": 95}}, {"branches": 1, "range_cm-1": [3035, 3035], "kinetic_energy_percent": {"H": 91}}, {"branches": 1, "range_cm-1": [3058, 3059], "kinetic_energy_percent": {"H": 90}}, {"branches": 2, "range_cm-1": [3144, 3147], "kinetic_energy_percent": {"H": 92}}, {"branches": 2, "range_cm-1": [3386, 3389], "kinetic_energy_percent": {"H": 96}}, {"branches": 2, "range_cm-1": [3473, 3477], "kinetic_energy_percent": {"H": 91}}], "zero_point_energy_meV_per_atom": 185.7, "vibrational_free_energy_meV_per_atom": {"50 K": 185, "100 K": 183, "200 K": 175, "298 K": 163, "600 K": 101, "1000 K": -21}, "vibrational_entropy_J_per_K_mol_atoms": {"50 K": 2.2, "100 K": 5.2, "200 K": 10.3, "298 K": 14.5, "600 K": 24.4, "1000 K": 33.8}, "isochoric_heat_capacity_J_per_K_mol_atoms": {"50 K": 3.1, "100 K": 5.8, "200 K": 9.1, "298 K": 11.6, "600 K": 16.8, "1000 K": 20.1}, "isochoric_specific_heat_at_298_K_J_per_g_K": 0.444, "mean_on_site_force_constant_N_per_m": {"N": 732, "H": 241, "Pb": 85, "C": 697, "S": 186}, "rms_displacement_along_one_axis_at_298_K_Å": {"N": 0.17, "H": 0.213, "Pb": 0.146, "C": 0.135, "S": 0.14}, "rms_displacement_along_one_axis_at_0_K_Å": {"N": 0.077, "H": 0.141, "Pb": 0.041, "C": 0.063, "S": 0.057}, "rms_displacement_by_axis_at_298_K_Å": {"N": {"a": 0.184, "b": 0.174, "c": 0.166}, "H": {"a": 0.223, "b": 0.212, "c": 0.207}, "Pb": {"a": 0.145, "b": 0.166, "c": 0.124}, "C": {"a": 0.136, "b": 0.136, "c": 0.129}, "S": {"a": 0.151, "b": 0.14, "c": 0.129}}}, "ground_state": {"method": "r²SCAN+rVV10", "program": "dft", "energy_above_hull_meV_per_atom": 156, "magnetic_order": "none"}, "notes_on_the_results": {"notes": ["The zone's boundary is listed only where a wave doubles the cell. The softest mode there has 72% of its kinetic energy on Pb and 22% on S."]}, "run_times": {"this_property": ["r²SCAN+rVV10 single point, 352 runs: from 8 s (26 atoms, 96 k-points) to 34 s (52 atoms, 48 k-points) on 16 vCPUs (AMD EPYC), summing to 2.1 h.", "r²SCAN DFPT permittivity and Born charges with their ground state (26 atoms, 48 k-points, further k-points of its own for the field's response): 24 s on 16 vCPUs (AMD EPYC).", "phonopy, phonon spectrum and thermal properties from given force constants (26 atoms): 40 s on 4 vCPUs (Intel Xeon).", "phonopy, phonon density of states from given force constants (26 atoms): 15 s on 4 vCPUs (Intel Xeon).", "phonopy, phonon dispersion from given force constants (26 atoms): 2 s on 4 vCPUs (Intel Xeon).", "Together these used 34 vCPU-hours."]}}